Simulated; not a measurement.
{"formula": "Sc2O2(SeO3)", "space_group": "P2_1/c", "property": "pair of antisites", "of": {"defect": "O and Se on each other's sites", "ends_as": "another defect, in which an exchanged atom lies far from the site that it was given", "charge": 0}, "method": {"name": "r²SCAN supercell, relaxed in a fixed cell", "program": "dft", "known_error": "It wasn't checked against measurement; in our tests larger cells changed it by up to 0.52 eV, and may change it by more where the two atoms aren't neighbours or leave their sites."}, "notes": ["Two nearby atoms of unlike elements, from among O and Se, were exchanged in a supercell of 128 atoms that repeats every 11.2 Å, and all atoms were relaxed in the fixed cell.", "Only the neutral defect was calculated, though in a crystal with a gap a charged one may cost less.", "An element's sites are numbered in the order in which the structure lists them.", "The remaining notes are on the crystal's structure and ground state.", "The gap in r²SCAN is typically 20 to 30% too narrow, by our tests."], "caution": "Some of these results are doubtful; see the notes after them.", "values": {"energy_to_exchange_two_nearby_atoms_eV": 7.65}, "structure": {"cell": {"a": 7.9, "b": 5.277, "c": 11.22, "beta": 113.14}, "sites": [["Sc", "4e", 0.0191, 0.0453, 0.1503], ["Sc", "4e", 0.1984, 0.0199, 0.4989], ["Se", "4e", 0.4047, 0.109, 0.8346], ["O", "4e", 0.0365, 0.7498, 0.5323], ["O", "4e", 0.1118, 0.6386, 0.8209], ["O", "4e", 0.2584, 0.1394, 0.9145], ["O", "4e", 0.2672, 0.2341, 0.6867], ["O", "4e", 0.4531, 0.6473, 0.1008]], "relaxed_in": "r²SCAN", "starting_structure": "a calculated one from the Materials Cloud three-dimensional crystals database, as copied in the data set Massive Atomic Diversity"}, "ground_state": {"method": "r²SCAN", "program": "dft", "energy_above_hull_meV_per_atom": 0, "magnetic_order": "none"}, "notes_on_the_results": {"notes": ["The cheapest pair is O3–Se (1.73 Å), whose exchange takes 7.65 eV.", "The exchanged Se ends 0.9 Å and the exchanged O ends 0.9 Å from the site that it was given, so the energy is that of what the swap turns into, and not of a plain pair of antisites. The distances that shorten by 0.4 Å or more, to under 3.6 Å, are 1 Se–Se from 3.29 to 2.87 Å, 1 O–Sc from 3.66 to 3.25 Å, 1 O–Se from 3.11 to 2.58 Å, 1 O–Se from 3.31 to 2.61 Å, 1 O–Se from 3.88 to 3.04 Å, 1 O–Se from 3.83 to 3.16 Å and 4 more, which may include new bonds. In all, 2 O and 1 Se move by 0.8 to 0.9 Å.", "The crystal's gap in r²SCAN is 4.69 eV, and the swap leaves 4.0 electrons in it, about 0.6 eV above the valence band, and 2.0 electrons in it, about 1.0 eV above the valence band, and 2.0 empty states in it, about 3.3 eV above the valence band.", "A learned potential (PET-OMat) gave DFT its first guesses, and found no other low minimum by pushing the atoms around this pair, leaving aside any in which it goes back. Also relaxed: O4–Se (1.72 Å), 0.07 eV higher; O5–Se (1.67 Å), 0.12 eV higher; O2–Se (3.36 Å), 0.47 eV higher; O4–Se (3.34 Å), 1.85 eV higher; O5–Se (3.11 Å) from a pushed guess, 1.89 eV higher; O5–Se (3.11 Å) from its first guess, 2.04 eV higher. Further pairs were relaxed only with that potential, which puts O2–Se (3.59 Å), O1–Se (4.36 Å), O1–Se (4.29 Å) and 3 more higher, though it can misrank them. The relaxation kept any symmetry that the pair has, which may be all that stops its atoms from going back."]}, "run_times": {"this_property": ["The learned potential PET-OMat, relaxations of a supercell with an antisite pair, 2 runs (128 atoms): 2.6 min (2 defect positions) and 2.8 min (10 defect positions) on 16 vCPUs (Intel Xeon).", "r²SCAN relaxation in a fixed cell, 12 runs (128 atoms, 4 k-points): from 66 s (6 steps) to 4.5 min (spin-polarised, 11 steps) on 16 vCPUs (Intel Xeon), summing to 27 min.", "r²SCAN single point, 22 runs: from 7 s (32 atoms, 48 k-points) to 3.3 min (128 atoms, 12 k-points, spin-polarised) on 16 vCPUs, summing to 30 min.", "r²SCAN single point (32 atoms, 16 k-points): 21 s on 4 vCPUs (Intel Xeon).", "Together these used 17 vCPU-hours.", "Its runs, timed or not, include those on the perfect crystal."]}}